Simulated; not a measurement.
{"formula": "NaNO3", "space_group": "R-3c", "property": "infrared spectrum", "method": {"name": "r²SCAN, from the harmonic vibrations at Γ and the Born charges", "program": "dft", "known_error": "In our tests of r²SCAN on 200 measured infrared and Raman lines of 41 crystals, half of the frequencies were within 1.6% and nine in ten within 7%, soft ones worst, but no intensity was compared with a measurement."}, "notes": ["By symmetry, the optical modes are A1g + 4Eg, seen in Raman spectra alone; 3A2u + 5Eu, seen in infrared spectra alone; and 2A1u + 3A2g, seen in neither.", "The lines are at their harmonic, transverse frequencies. Stability away from Γ wasn't calculated. Intensities are areas, averaged over directions and for a mole of the formula as it's written. A relative one has the largest as 100, and is null where symmetry forbids the line. Brackets give the direction of the field that is absorbed. Only the main shares of the kinetic energy are given.", "The remaining notes are on the crystal's structure and ground state.", "The gap in r²SCAN is typically 20 to 30% too narrow, by our tests."], "structure": {"cell": {"a": 5.075, "c": 16.39}, "sites": [["Na", "6b", 0, 0, 0], ["N", "6a", 0, 0, 0.25], ["O", "18e", 0.2466, 0, 0.25]], "relaxed_in": "r²SCAN", "starting_structure": "a measured one from the Crystallography Open Database"}, "values": {"infrared_active_lines": 8, "strongest_line_cm-1": 1377, "its_intensity_km_per_mol": 1807, "total_intensity_km_per_mol": 2075, "highest_polar_longitudinal_frequency_cm-1": 1487, "lines": [{"frequency_cm-1": 64, "symmetry": "A2u (∥ c)", "relative_intensity": 0, "raman_active": false, "kinetic_energy": "O 77%, Na 22%", "motion": "turns NO₃ groups"}, {"frequency_cm-1": 98, "symmetry": "Eu (⊥ c)", "relative_intensity": 1, "raman_active": false, "kinetic_energy": "O 82%, Na 18%", "motion": "turns NO₃ groups"}, {"frequency_cm-1": 116, "symmetry": "Eg", "relative_intensity": null, "raman_active": true, "kinetic_energy": "O 79%, N 21%", "motion": "shifts NO₃ groups"}, {"frequency_cm-1": 135, "symmetry": "A2g", "relative_intensity": null, "raman_active": false, "kinetic_energy": "O 93%", "motion": "turns NO₃ groups"}, {"frequency_cm-1": 192, "symmetry": "A2g", "relative_intensity": null, "raman_active": false, "kinetic_energy": "O 83%, N 17%", "motion": "shifts NO₃ groups"}, {"frequency_cm-1": 194, "symmetry": "Eu (⊥ c)", "relative_intensity": 2, "raman_active": false, "kinetic_energy": "Na 96%"}, {"frequency_cm-1": 205, "symmetry": "Eg", "relative_intensity": null, "raman_active": true, "kinetic_energy": "O 99%", "motion": "turns NO₃ groups"}, {"frequency_cm-1": 211, "symmetry": "A1u", "relative_intensity": null, "raman_active": false, "kinetic_energy": "Na 100%"}, {"frequency_cm-1": 235, "symmetry": "A2u (∥ c)", "relative_intensity": 3, "raman_active": false, "kinetic_energy": "Na 51%, O 44%"}, {"frequency_cm-1": 235, "symmetry": "Eu (⊥ c)", "relative_intensity": 7, "raman_active": false, "kinetic_energy": "Na 59%, O 36%"}, {"frequency_cm-1": 733, "symmetry": "Eg", "relative_intensity": null, "raman_active": true, "kinetic_energy": "O 93%", "motion": "bends NO₃ groups"}, {"frequency_cm-1": 734, "symmetry": "Eu (⊥ c)", "relative_intensity": 0, "raman_active": false, "kinetic_energy": "O 93%", "motion": "bends NO₃ groups"}, {"frequency_cm-1": 832, "symmetry": "A2u (∥ c)", "relative_intensity": 0, "raman_active": false, "kinetic_energy": "N 77%, O 23%", "motion": "bends NO₃ groups"}, {"frequency_cm-1": 833, "symmetry": "A2g", "relative_intensity": null, "raman_active": false, "kinetic_energy": "N 76%, O 24%", "motion": "bends NO₃ groups"}, {"frequency_cm-1": 1093, "symmetry": "A1u", "relative_intensity": null, "raman_active": false, "kinetic_energy": "O 100%", "motion": "stretches N–O symmetrically"}, {"frequency_cm-1": 1094, "symmetry": "A1g", "relative_intensity": null, "raman_active": true, "kinetic_energy": "O 100%", "motion": "stretches N–O symmetrically"}, {"frequency_cm-1": 1377, "symmetry": "Eu (⊥ c)", "relative_intensity": 100, "raman_active": false, "kinetic_energy": "N 71%, O 29%", "motion": "stretches N–O antisymmetrically"}, {"frequency_cm-1": 1409, "symmetry": "Eg", "relative_intensity": null, "raman_active": true, "kinetic_energy": "N 72%, O 28%", "motion": "stretches N–O antisymmetrically"}]}, "measured": ["The measured highest Raman-active phonon that isn't an LO mode is 1384 cm⁻¹, by Raman spectroscopy, on a film (Kim et al., RSC Advances, 2023).", "A measured frequency includes anharmonicity, which a harmonic one leaves out, and a mode that the measurement doesn't see can lie higher."], "ground_state": {"method": "r²SCAN", "program": "dft", "energy_above_hull_meV_per_atom": 0, "magnetic_order": "none"}, "notes_on_the_results": {"notes": ["Only a few kinds of bond are examined in naming a mode's motion, so it may also stretch others. The measured lines, matched by symmetry and order, are as quoted by Yedukondalu and Vaitheeswaran (arXiv:1609.00473).", "The Born charges, as means over directions and each element's atoms, are 1.14 for Na, 1.93 for N and −1.02 for O. A line's dipole needn't follow from the mean Born charges, since their principal values run from 0.18 to 2.80 for N and from −1.94 to −0.40 for O."]}, "run_times": {"this_property": ["r²SCAN DFPT Γ-point phonons, permittivity and Born charges with their ground state (10 atoms, 108 k-points, further k-points of its own for the field's response): 12 s on 16 vCPUs (AMD EPYC)."]}}